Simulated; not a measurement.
{"compound": "Cr(C8H13O3)3", "formula": "C24H39CrO9", "g_per_mol": 523.6, "ligands_with_charges_guessed_from_their_bond_lengths": {"C8H13O3": "CC([O-])=CC(=O)OC(C)(C)C, bound by 2 O in the start"}, "crystal": "This packing is hypothetical. The start is the measured structure of Fe(C8H13O3)3 (at 173 K, Urs et al., 2000, doi:10.1107/S010827010001249X; COD 2011456), with its Fe replaced by Cr. A real crystal of the compound, if there is one, may pack or join in another way, which would probably make it less volatile. As it's used here, it's in P2_1/c and is made of molecules, with 4 C24H39CrO9 in a primitive cell.", "method": "Plane-wave PAW DFT in VASP 6.6.1, at 520 eV, without spin–orbit coupling. rev-vdW-DF2 relaxed the crystal, with its cell and in its starting symmetry unless a mode at Γ proved clearly unstable, and the free molecule. r²SCAN-D4, r²SCAN+rVV10 and, in all but the dearest crystals, PBE0-D4 are single points on those structures. The compound is taken to stay this crystal and to evaporate whole: melting, other crystal forms, the loss of a ligand and decomposition weren't calculated, so a value doesn't show that it can be sublimed. Each molecule is in a cube that keeps it over 9 Å from its images, with a dipole correction. The crystal's k-mesh is 2×1×1 for its energies, in a primitive cell of 9.4×16.0×17.6 Å, and repeats over at least 10.5 Å for its relaxation. PBE0's exact exchange is cut off at 7 Å in both phases. No larger or smaller molecule was tried in the vapour. Its vibrations weren't calculated, so it has no vapour pressure, and the crystal's stability is untested.", "known_errors": ["In a check against measurements, rev-vdW-DF2 met our marks for enthalpies and temperatures, but missed our mark for changes between like compounds. They're mostly halides, carbonyls, cyclopentadienyls and β-diketonates, with no amide or alkoxide. Some vibrations, single points and gases' shapes were redone after its first scores.", "On 69 measured crystals the enthalpy's mean error was 13% in rev-vdW-DF2, 13% in r²SCAN-D4, 19% in r²SCAN+rVV10 and 11% in PBE0-D4, with biases of +8%, +3%, +17% and +3%. Part of that is the measurements', as two of one compound differ by 13% on average, in the 39 that have several. In rev-vdW-DF2 the change between 92 like pairs was off by 14 kJ/mol (81% of its mean size), with the right sign in 40 of the 53 changes of 10 kJ/mol or more.", "On 29, the kelvins at which a measured pressure is reached were off by 8%, 12%, 8% and 12%, in that order of methods, and the pressures by a mean 1.0, 1.6, 1.0 and 1.7 powers of ten. For the 16 metal-organics, hypothetical packings included, log10 of the calculated pressure over the measured one averaged +1.2, +1.9, +0.1 and +2.4, and 9 M(acac)3's entropies of sublimation were 12 to 20% too high, which r²SCAN+rVV10's high enthalpies offset.", "Hypothetical packings were off by 24% in 25 enthalpies and 15% in 6 temperatures, in rev-vdW-DF2. The worst temperature, ZrBr4's, was off by -44%.", "A second DFT program, our DFT code, repeated 44 early crystals' static energies on the same structures. It differed by a mean 1.5% in r²SCAN+rVV10, but was always lower in rev-vdW-DF2: by 4 to 7% for compounds with carbon, and by up to 18% for halides.", "In small crystals, 680 eV (six tested) or finer grids (five) moved the static energies by 0.6% at most. Another 3 Å on the least vacuum and the mesh's least repeat (eleven) moved them by up to 0.3%, or 2% in SbI3. A larger cell for the vibrations moved six crystals' entropies by up to 1.6%, and their lowest optical modes by up to 7%, but in 39 whose first cell had forces of over 0.04 eV/Å it moved the entropy by up to 6%, and in 17 of those a low mode by 10 to 58%. ", "For a random 30 early molecules of over 35 atoms, a longer search of the gas's shapes, from another seed, gained at most 0.6 kJ/mol (0.3% of the static energy). "], "spin": {"net_unpaired_electrons": "3", "about": "The lowest that was found in r²SCAN, for the molecule relaxed in each of its lower spins. It's held in both phases, with the crystal's molecules parallel.", "others_in_kJ_per_mol_above_it": {"1": 109}}, "sublimation": [{"change": "Cr(C8H13O3)3, crystal → Cr(C8H13O3)3, gas", "static_energy_kJ_per_mol": {"rev-vdW-DF2": 161.9, "r²SCAN-D4": 144.6, "r²SCAN+rVV10": 169.5, "PBE0-D4": 136.4, "range": "33.1 kJ/mol, 22% of their mean size"}, "enthalpy_at_298_K_kJ_per_mol_guessed_as_2RT_less": {"rev-vdW-DF2": 156.9, "r²SCAN-D4": 139.7, "r²SCAN+rVV10": 164.6, "PBE0-D4": 131.4, "range": "33.2 kJ/mol, 22% of their mean size"}}], "parts_of_the_first_static_energy_kJ_per_mol": {"parting_the_rigid_molecules_in_rev-vdW-DF2": 174.2, "their_relaxing_in_the_gas_in_rev-vdW-DF2": -12.3, "the_D4_term_of_r²SCAN-D4": 105.9, "the_D4_term_of_PBE0-D4": 171.1}, "in_rev-vdW-DF2": {"mean_bonds_Å": {"relaxed_crystal": {"Cr–O": 1.962}, "gas": {"Cr–O": 1.958}}, "crystal": {"density_g_per_cm3": 1.339, "short_contacts_between_molecules_Å": {"H···H": 2.03, "C···H": 2.75, "O···H": 2.51}, "space_group": "P2_1/c", "hall_symbol": "-P 2ybc", "cell_Å_and_degrees": [9.415, 15.957, 18.252, 90.0, 108.738, 90.0], "fractional_sites": "Cr 0.9394 0.2555 0.1321; O 0.2096 0.3169 0.9994; O 0.1548 0.0287 0.2043; O 0.1547 0.4124 0.3174; O 0.0892 0.2620 0.0776; O 0.0556 0.1593 0.1886; O 0.0702 0.3340 0.2084; O 0.8275 0.3495 0.0736; O 0.8187 0.1814 0.0516; O 0.8098 0.2438 0.1964; C 0.0925 0.3156 0.0265; C 0.0594 0.0862 0.1613; C 0.0610 0.3541 0.2742; C 0.9808 0.3767 0.9938; C 0.9684 0.0575 0.0877; C 0.9578 0.3199 0.3080; C 0.8555 0.3887 0.0175; C 0.8527 0.1049 0.0388; C 0.8406 0.2672 0.2682; C 0.7375 0.4510 0.9747; C 0.7513 0.0677 0.9647; C 0.7352 0.2339 0.3083; C 0.4163 0.2770 0.1177; C 0.2987 0.1699 0.0131; C 0.4465 0.2908 0.9869; C 0.1658 0.0706 0.3367; C 0.3635 0.1195 0.2779; C 0.3422 0.9679 0.3093; C 0.3568 0.5077 0.3608; C 0.2466 0.4831 0.2189; C 0.3946 0.3676 0.3065; C 0.3433 0.2614 0.0313; C 0.2567 0.0495 0.2834; C 0.2891 0.4420 0.2986; H 0.9947 0.4160 0.9477; H 0.9819 0.9927 0.0726; H 0.9691 0.3383 0.3671; H 0.6530 0.4181 0.9271; H 0.7850 0.5022 0.9498; H 0.6802 0.4766 0.0136; H 0.6338 0.0763 0.9624; H 0.7737 0.0009 0.9591; H 0.7651 0.1014 0.9146; H 0.6206 0.2566 0.2784; H 0.7689 0.2520 0.3696; H 0.7319 0.1650 0.3041; H 0.4291 0.3448 0.1292; H 0.5294 0.2491 0.1362; H 0.3499 0.2499 0.1514; H 0.2241 0.1482 0.0448; H 0.4015 0.1314 0.0306; H 0.2424 0.1609 0.9506; H 0.3906 0.2838 0.9242; H 0.5512 0.2542 0.0045; H 0.4765 0.3572 0.9998; H 0.0999 0.1283 0.3192; H 0.2426 0.0800 0.3958; H 0.0911 0.0178 0.3379; H 0.4149 0.1047 0.2330; H 0.4541 0.1253 0.3336; H 0.3058 0.1800 0.2642; H 0.4272 0.9770 0.3665; H 0.3999 0.9490 0.2682; H 0.2671 0.9171 0.3144; H 0.3755 0.4814 0.4189; H 0.2832 0.5628 0.3533; H 0.4655 0.5283 0.3564; H 0.2051 0.4376 0.1718; H 0.1603 0.5314 0.2137; H 0.3469 0.5143 0.2131; H 0.4189 0.3384 0.3639; H 0.5016 0.3891 0.3008; H 0.3461 0.3205 0.2616"}, "gas": {"Cr(C8H13O3)3": {"search": "The learned potential OrbMol-v2 relaxed 40 shaken starts, with any groups turned, and no other isomer tried. DFT relaxed the shape that it has in the crystal's start, and the potential's lowest. They ended within 0.3 kJ/mol.", "ligand_atoms_at_bonding_distance": "Cr has 6 O", "dipole_D_in_r²SCAN": 3.38, "structure_Å": "Cr -0.669 -0.576 -0.749; O 2.610 -2.516 0.929; O -2.370 0.901 2.753; O 1.250 2.897 -2.013; O 0.749 -1.336 0.403; O -1.271 0.472 0.819; O 0.573 0.909 -1.164; O 0.008 -1.532 -2.292; O -1.818 -2.056 -0.259; O -2.074 0.247 -1.799; C 1.701 -2.089 0.026; C -2.066 0.076 1.728; C 0.298 1.957 -1.828; C 1.927 -2.551 -1.292; C -2.696 -1.190 1.790; C -0.948 2.263 -2.422; C 1.077 -2.260 -2.356; C -2.547 -2.163 0.806; C -2.042 1.402 -2.384; C 1.370 -2.813 -3.726; C -3.274 -3.477 0.931; C -3.329 1.789 -3.065; C 1.220 -2.717 2.964; C 3.727 -2.875 2.954; C 2.639 -0.648 2.549; C -0.307 2.248 2.956; C -2.461 2.793 4.126; C -2.305 3.107 1.638; C 3.305 4.014 -1.961; C 3.292 1.507 -2.131; C 2.615 2.655 0.035; C 2.512 -2.160 2.368; C -1.830 2.281 2.834; C 2.630 2.728 -1.492; H 2.794 -3.187 -1.457; H -3.347 -1.382 2.640; H -1.029 3.208 -2.955; H 1.482 -1.980 -4.438; H 0.513 -3.414 -4.067; H 2.277 -3.430 -3.741; H -3.915 -3.623 0.048; H -3.886 -3.529 1.840; H -2.541 -4.299 0.936; H -4.142 1.805 -2.323; H -3.589 1.023 -3.811; H -3.262 2.769 -3.554; H 0.334 -2.193 2.584; H 1.252 -2.605 4.059; H 1.128 -3.790 2.734; H 3.657 -3.959 2.781; H 3.780 -2.695 4.037; H 4.653 -2.506 2.490; H 3.532 -0.275 2.024; H 2.755 -0.423 3.622; H 1.755 -0.121 2.172; H -0.005 1.568 3.767; H 0.057 3.258 3.204; H 0.165 1.924 2.021; H -3.558 2.772 4.054; H -2.140 3.828 4.314; H -2.155 2.169 4.978; H -2.051 4.165 1.809; H -3.399 3.032 1.537; H -1.837 2.781 0.702; H 2.798 4.893 -1.537; H 3.274 4.088 -3.057; H 4.356 4.024 -1.637; H 2.846 0.568 -1.781; H 3.203 1.559 -3.228; H 4.364 1.506 -1.876; H 2.046 3.501 0.451; H 3.649 2.721 0.409; H 2.171 1.717 0.389"}}}, "run_times": ["r²SCAN single point on a molecule, to choose its spin, in VASP, 5 runs (73 atoms): 205 to 299 s each on 32 vCPUs (AMD EPYC, Intel Xeon).", "rev-vdW-DF2 relaxation of a molecule in VASP, 3 runs (73 atoms): 2,338 to 12,193 s each on 32 vCPUs (AMD EPYC, Intel Xeon).", "rev-vdW-DF2 relaxation of a crystal and its cell in VASP, 2 runs (292 atoms): 5,185 to 11,421 s each on 32 vCPUs (AMD EPYC, Intel Xeon).", "single points on a crystal, up to r²SCAN+rVV10, in VASP (292 atoms): 4,013 s on 32 vCPUs (AMD EPYC).", "single points on a crystal, up to PBE0, in VASP (292 atoms): 17,648 s on 32 vCPUs (Intel Xeon).", "rev-vdW-DF2 single point on a molecule in its crystal's shape, in VASP (73 atoms): 2,772 s on 32 vCPUs (Intel Xeon).", "a search of a molecule's shapes, with the learned potential OrbMol-v2 (73 atoms): 284 s on 8 vCPUs (Intel Xeon).", "single points on a molecule, up to r²SCAN+rVV10, in VASP (73 atoms): 4,648 s on 32 vCPUs (AMD EPYC).", "single points on a molecule, up to PBE0, in VASP (73 atoms): 3,769 s on 32 vCPUs (AMD EPYC)."]}